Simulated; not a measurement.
{"formula": "FeTiO3", "space_group": "P1", "property": "phonon spectrum", "method": {"name": "harmonic phonons by finite displacements in r²SCAN+U", "program": "The DFT code for the forces and phonopy 4.13 for the interpolation, with our own scripts for the force constants and sums", "known_error": "In our tests of r²SCAN on magnetic insulators, mostly with a U, the highest optical frequency at Γ, without any longitudinal shift, was typically 1% from the measured one and at worst 35% (17 crystals), and the entropy, which lacks the spins' part, up to 22% too low (4)."}, "notes": ["The force constants are from frozen waves at 20 distinct wavevectors, on a superlattice that is at least 14 Å across.", "The LO–TO splitting is from Born charges and ε∞ found by perturbation theory with PBEsol+U, on the crystal as relaxed in PBEsol+U, with a U of 3.5 eV on Fe, so the longitudinal modes and the highest frequency are less sure than the rest.", "The optical frequencies at Γ are without the shift of the longitudinal modes.", "The sums over the modes are given whether or not the crystal survives to each temperature, and leave out anharmonicity, thermal expansion and the spins' part.", "An instability between the calculated wavevectors could be missed, as could a weak one to a uniform strain.", "The Debye temperature is that of a Debye spectrum with the same mean frequency, and can lie far from the usual one, which rests on the sound waves.", "The dispersion's lines are in the reciprocal axes of the conventional cell, and run from Γ up to the wave that doubles the primitive cell. A point with * is interpolated, which is least sure for the lowest branches, and can make a real mode imaginary. At ζ = 0 the longitudinal modes have their shift for that direction.", "Wavevectors q are in the reciprocal axes of the conventional cell.", "The remaining notes are on the crystal's structure and ground state.", "The crystal's structure is within 0.1 Å of space group P-1.", "In our tests on oxides, the gap in r²SCAN with a U missed measured ones by 0.5 eV on average, and was about as often too wide as too narrow.", "r²SCAN+U can choose the wrong magnetic order, or give one to a crystal that really has none.", "With a U, an order of the d orbitals can distort a crystal far more than it really does."], "caution": "Some of these results are doubtful; see the notes after them.", "values": {"has_imaginary_modes": false, "highest_frequency_cm-1": 748, "optical_frequencies_at_gamma_cm-1": [171, 193, 198, 211, 226, 237, 252, 263, 279, 283, 298, 326, 336, 368, 372, 396, 413, 456, 464, 469, 486, 515, 527, 597, 602, 680, 688], "highest_longitudinal_frequency_at_gamma_cm-1": 738, "frequencies_at_zone_boundary_cm-1": {"q = (0, 0, 1/2)": [103, 108, 132, 137, 163, 201, 217, 226, 233, 238, 275, 287, 297, 317, 345, 349, 358, 374, 381, 385, 459, 473, 483, 547, 551, 567, 587, 598, 681, 748], "q = (1/2, 1/2, 0)": [110, 125, 129, 150, 158, 176, 214, 239, 250, 262, 270, 281, 303, 309, 317, 343, 349, 395, 408, 420, 430, 445, 458, 506, 526, 578, 634, 659, 703, 741], "q = (1/2, 0, 0)": [114, 118, 137, 150, 158, 169, 232, 240, 245, 265, 272, 281, 289, 305, 314, 341, 355, 389, 414, 428, 435, 443, 458, 501, 547, 573, 634, 657, 685, 741], "q = (0, 1/2, 1/2)": [114, 123, 130, 149, 155, 169, 224, 235, 245, 263, 265, 285, 304, 311, 327, 343, 351, 388, 413, 419, 426, 451, 465, 507, 550, 554, 636, 663, 691, 738], "q = (0, 1/2, 0)": [115, 129, 143, 150, 172, 183, 197, 208, 237, 253, 269, 285, 298, 321, 331, 345, 356, 370, 399, 408, 440, 456, 487, 502, 580, 594, 605, 646, 695, 708], "q = (1/2, 0, 1/2)": [118, 131, 140, 155, 168, 185, 192, 211, 229, 261, 272, 287, 298, 314, 326, 339, 364, 371, 407, 421, 449, 451, 487, 496, 566, 589, 605, 652, 701, 705], "q = (1/2, 1/2, 1/2)": [118, 133, 140, 152, 169, 183, 189, 215, 234, 260, 274, 285, 301, 324, 328, 343, 368, 370, 395, 409, 437, 448, 493, 498, 574, 589, 603, 655, 692, 717]}, "dispersion_cm-1": {"(ζ, 0, 0)": {"ζ = 0": [0, 0, 0, 171, 194, 199, 214, 226, 237, 254, 264, 279, 289, 325, 335, 342, 369, 373, 400, 455, 461, 466, 469, 486, 524, 596, 602, 666, 688, 725], "ζ = 1/4*": [67, 72, 142, 159, 173, 185, 195, 235, 247, 251, 263, 284, 298, 319, 330, 345, 360, 374, 412, 436, 442, 452, 475, 493, 535, 587, 615, 667, 685, 737], "ζ = 1/2": [114, 118, 137, 150, 158, 169, 232, 240, 245, 265, 272, 281, 289, 305, 314, 341, 355, 389, 414, 428, 435, 443, 458, 501, 547, 573, 634, 657, 685, 741]}, "(0, ζ, 0)": {"ζ = 0": [0, 0, 0, 172, 194, 198, 212, 228, 237, 257, 264, 279, 286, 325, 333, 343, 369, 372, 412, 445, 457, 464, 470, 486, 524, 597, 601, 654, 688, 725], "ζ = 1/4": [79, 83, 147, 159, 167, 187, 200, 214, 239, 259, 264, 276, 299, 319, 338, 349, 355, 371, 414, 424, 440, 462, 483, 489, 551, 593, 604, 656, 690, 728], "ζ = 1/2": [115, 129, 143, 150, 172, 183, 197, 208, 237, 253, 269, 285, 298, 321, 331, 345, 356, 370, 399, 408, 440, 456, 487, 502, 580, 594, 605, 646, 695, 708]}, "(0, 0, ζ)": {"ζ = 0": [0, 0, 0, 171, 194, 199, 212, 226, 237, 263, 279, 283, 296, 317, 328, 337, 370, 373, 396, 413, 456, 464, 470, 512, 526, 588, 600, 602, 688, 731], "ζ = 1/4*": [58, 60, 123, 167, 174, 177, 215, 222, 229, 267, 280, 291, 296, 313, 333, 341, 360, 376, 390, 401, 457, 468, 476, 523, 537, 587, 594, 598, 681, 744], "ζ = 1/2": [103, 108, 132, 137, 163, 201, 217, 226, 233, 238, 275, 287, 297, 317, 345, 349, 358, 374, 381, 385, 459, 473, 483, 547, 551, 567, 587, 598, 681, 748]}}, "density_of_states": {"bin_width_cm-1": 40, "percent_of_modes": [0, 1, 4, 8, 8, 7, 8, 9, 9, 6, 7, 7, 4, 3, 4, 4, 2, 4, 3]}, "mean_frequency_cm-1": 362, "mean_frequency_by_element_cm-1": {"Fe": 196, "Ti": 320, "O": 432}, "debye_temperature_of_the_mean_frequency_K": 695, "widest_gap_cm-1": 0, "zero_point_energy_meV_per_atom": 67.4, "vibrational_free_energy_meV_per_atom": {"50 K": 67, "100 K": 66, "200 K": 59, "298 K": 44, "600 K": -37, "1000 K": -199}, "vibrational_entropy_J_per_K_mol_atoms": {"50 K": 0.7, "100 K": 3.4, "200 K": 10.9, "298 K": 17.7, "600 K": 32.7, "1000 K": 44.9}, "isochoric_heat_capacity_J_per_K_mol_atoms": {"50 K": 1.8, "100 K": 6.8, "200 K": 14.9, "298 K": 19.1, "600 K": 23.2, "1000 K": 24.3}, "isochoric_specific_heat_at_298_K_J_per_g_K": 0.628, "mean_on_site_force_constant_N_per_m": {"Fe": 147, "Ti": 367, "O": 199}, "rms_displacement_along_one_axis_at_298_K_Å": {"Fe": 0.074, "Ti": 0.066, "O": 0.076}, "rms_displacement_along_one_axis_at_0_K_Å": {"Fe": 0.042, "Ti": 0.039, "O": 0.054}, "rms_displacement_by_axis_at_298_K_Å": {"Fe": {"a": 0.074, "b": 0.074, "c": 0.074}, "Ti": {"a": 0.065, "b": 0.065, "c": 0.067}, "O": {"a": 0.074, "b": 0.073, "c": 0.077}}}, "measured": ["The measured heat capacity is 20.05 J/(K·mol of atoms), at 298 K, by adiabatic calorimetry (Anovitz et al., 1985).", "The measured standard entropy is 21.78 J/(K·mol of atoms), at 298 K, by adiabatic calorimetry (Anovitz et al., 1985).", "A measured heat capacity is at constant pressure, and so tends to lie above one at constant volume. It also includes any share of the spins and of the conduction electrons.", "A measured entropy includes any share of the spins and of the conduction electrons, and what expansion adds, which a value at a fixed volume leaves out.", "Measured on FeTiO3 (ilmenite, R-3): heat capacity 99.5 J/(mol K) (298 K).", "Measured on FeTiO3 (ilmenite, R-3): heat capacity 99.5 J/(mol K), or 19.9 J/(K·mol of atoms) (298 K).", "Measured on FeTiO3 (ilmenite, R-3): highest zone-centre phonon 681.7 cm⁻¹ (300 K, Raman spectroscopy).", "Measured on FeTiO3 (ilmenite, R-3): standard entropy 108.63 J/(mol K) (298 K).", "Measured on FeTiO3 (ilmenite, R-3): standard entropy 108.9 J/(mol K) (298 K).", "Measured on FeTiO3 (ilmenite, R-3): standard entropy 21.7 J/(K·mol of atoms) (298 K)."], "structure": {"cell": {"a": 5.078, "b": 5.108, "c": 5.515, "alpha": 63.23, "beta": 89.99, "gamma": 60.24}, "sites": [["Fe", "1a", 0, 0, 0], ["Fe", "1a", 0.2948, 0.4211, 0.8707], ["Ti", "1a", 0.5012, 0.002, 0.497], ["Ti", "1a", 0.791, 0.4189, 0.3739], ["O", "1a", 0.0817, 0.2237, 0.1917], ["O", "1a", 0.2027, 0.1983, 0.6662], ["O", "1a", 0.426, 0.4856, 0.2057], ["O", "1a", 0.585, 0.5438, 0.6675], ["O", "1a", 0.6947, 0.8758, 0.2057], ["O", "1a", 0.8633, 0.9314, 0.6752]], "relaxed_in": "r²SCAN+U (U = 2.5 eV on Fe and 1.4 eV on Ti)", "starting_structure": "a measured one from the Crystallography Open Database"}, "ground_state": {"method": "r²SCAN+U", "program": "dft", "energy_above_hull_meV_per_atom": 0, "magnetic_order": "antiferromagnetic"}, "notes_on_the_results": {"notes": ["The zone's boundary is listed only where a wave doubles the cell. The softest mode there has 48% of its kinetic energy on Ti, 32% on O and 20% on Fe. Ti moves furthest.", "The spectrum has no gap wider than 6 cm⁻¹.", "The forces are those of its calculated antiferromagnetic order at 0 K.", "Its d or f orbitals are ordered, and how its modes split depends on which of their states the search found.", "The remaining notes are on the crystal's structure and ground state.", "The crystal's relaxation began in space group R-3 with 10 atoms in the primitive cell, and didn't keep that symmetry."]}, "run_times": {"this_property": ["r²SCAN+U single point, 640 runs (spin-polarised): from 23 s (20 atoms, 128 k-points) to 4.1 min (80 atoms, 32 k-points) on 16 vCPUs, summing to 23 h.", "PBEsol+U single point, 4 runs (20 atoms, spin-polarised): from 15 s (24 k-points, light settings) to 35 s (48 k-points) on 4 vCPUs (AMD EPYC), summing to 1.7 min.", "PBEsol+U search for the lowest filling of the orbitals, 2 runs (20 atoms, 18 k-points, spin-polarised, light settings): 21 to 71 s each on 4 vCPUs (AMD EPYC).", "PBEsol+U relaxation, 2 runs (20 atoms, spin-polarised): 39 s (48 k-points, 9 steps) and 66 s (192 k-points, 2 steps) on 16 vCPUs (AMD EPYC).", "PBEsol+U single point with band energies, 2 runs (20 atoms, 192 k-points, spin-polarised): 32 s (bands at 45 k-points) and 46 s (bands at 133 k-points) on 16 vCPUs (AMD EPYC).", "PBEsol+U DFPT permittivity and Born charges with their ground state (20 atoms, 80 k-points, 96-point k-mesh for the field's response in a reduced basis, spin-polarised): 5.3 min on 16 vCPUs (AMD EPYC).", "phonopy, phonon spectrum and thermal properties from given force constants (10 atoms): 7 s on 4 vCPUs (Intel Xeon).", "phonopy, phonon density of states from given force constants (10 atoms): 4 s on 4 vCPUs (Intel Xeon).", "phonopy, phonon dispersion from given force constants (10 atoms): 1 s on 4 vCPUs (Intel Xeon).", "Together these used 363 vCPU-hours."]}}